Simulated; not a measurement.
{"formula": "Mg5AgAu2In2", "space_group": "P4/mbm", "property": "relaxed structure and formation energy", "method": {"name": "r²SCAN", "program": "dft", "known_error": "On alloys and other crystals with few anions or none in our tests, it missed measured formation enthalpies by 0.05 eV per atom and volumes by 1.5% on average. Its competing phases and elements may have used any of our builds. Put on one zero, their energies agreed within 0.13 meV per atom in nine of ten, but about one magnetic run in fifty ended in another state."}, "notes": ["The values with spin–orbit coupling rest on a further run, with no atom moved. All the others leave it out.", "The hull is built from a list of measured and predicted phases of these elements, in the same method. Most of those were relaxed by a learned potential and then loosely by DFT, which in a few left the potential's cell as it was.", "In our tests the cohesive energies of 22 transition metals missed by 0.4 eV per atom on average, and a compound carries its elements' errors in proportion.", "The states at the Fermi level are averaged over about 0.1 eV.", "A label such as Mg1 counts that element's sites, in the structure's order.", "The formation energy is relative to hcp Mg, fcc Ag, fcc Au and tetragonal In.", "Our list of phases has no other structure of this formula, so none was compared."], "caution": "Some of these results are doubtful; see the notes after them.", "structure": {"cell": {"a": 11.476, "c": 3.174}, "sites": [["Mg", "2c", 0, 0.5, 0.5], ["Mg", "8j", 0.0341, 0.2017, 0.5], ["Ag", "2a", 0, 0, 0], ["Au", "4g", 0.3651, 0.8651, 0], ["In", "4g", 0.1864, 0.6864, 0]], "relaxed_in": "r²SCAN", "before_relaxation": {"source": "a calculated one from the Alexandria database", "space_group": "P4/mbm", "cell": {"a": 10.835, "c": 3.666}, "sites": [["Mg", "2c", 0, 0.5, 0.5], ["Mg", "8j", 0.0608, 0.1969, 0.5], ["Ag", "2a", 0, 0, 0], ["Au", "4g", 0.3682, 0.8682, 0], ["In", "4g", 0.1732, 0.6732, 0]]}}, "values": {"formation_energy_eV_per_atom": -0.286, "energy_above_hull_meV_per_atom": 76, "cohesive_energy_eV_per_atom": 2.59, "band_gap_eV": 0.0, "states_at_fermi_level_per_eV_per_atom": 0.32, "unenhanced_sommerfeld_coefficient_mJ_per_K2_per_mol_of_atoms": 0.76, "density_g_per_cm3": 6.78, "volume_Å3_per_atom": 20.9, "magnetic_order": "none", "formation_energy_with_spin_orbit_eV_per_atom": -0.294, "band_gap_with_spin_orbit_eV": 0.0, "states_at_fermi_level_with_spin_orbit_per_eV_per_atom": 0.32, "dimensions_of_bonding": 3, "is_polar": false, "nearest_neighbours_Å": {"Mg–Au": 2.7, "Mg–Ag": 2.83, "Au–In": 2.9}, "neighbours": {"Mg1": "4 Au at 2.70 Å, 2 Mg at 3.17 Å and 4 In at 3.42 Å", "Mg2": "2 Au at 2.72 Å, 2 Ag at 2.83 Å, 5 Mg (2 at 3.17, 2 at 3.32 and 1 at 3.45 Å) and 4 In (2 at 3.25 and 2 at 3.58 Å)", "Ag": "8 Mg at 2.83 Å and 2 Ag at 3.17 Å", "Au": "6 Mg (2 at 2.70 and 4 at 2.72 Å), 1 In at 2.90 Å and 2 Au at 3.17 Å", "In": "1 Au at 2.90 Å, 2 In at 3.17 Å and 10 Mg (4 at 3.25, 2 at 3.42 and 4 at 3.58 Å)"}, "lowest_mixture_of_other_formulas": [{"formula": "MgAuIn", "space_group": "F-43m", "share_of_atoms": 0.3, "formation_energy_eV_per_atom": -0.464, "structure_is_from": "Alexandria"}, {"formula": "Mg2Au", "space_group": "Pnma", "share_of_atoms": 0.3, "formation_energy_eV_per_atom": -0.512}, {"formula": "MgAg", "space_group": "Pm-3m", "share_of_atoms": 0.2, "formation_energy_eV_per_atom": -0.211, "structure_is_from": "the Materials Project"}, {"formula": "MgIn", "space_group": "P4/mmm", "share_of_atoms": 0.2, "formation_energy_eV_per_atom": -0.136, "structure_is_from": "the Materials Project"}], "energy_above_that_mixture_meV_per_atom": 76}, "notes_on_the_results": {"notes": ["DFT reaches this structure both by itself and after a learned potential has taken the relaxation's first steps. No distortion of lower symmetry was looked for, except any that an order of spins or orbitals brings, so the crystal may be unstable against one.", "The crystal's relaxation moved far from the starting structure.", "No lower state came from starting with parallel spins."]}, "run_times": {"relaxation_and_ground_state": ["The learned potential PET-MAD, first guess at the structure, which DFT may not use (20 atoms): 13 s on 4 vCPUs (AMD EPYC).", "r²SCAN single point, 3 runs (20 atoms): from 32 s (108 k-points, light settings) to 60 s (32 k-points, spin-polarised) on 4 vCPUs (Intel Xeon), summing to 2.3 min.", "r²SCAN single point, 3 runs (20 atoms): from 14 s to 27 s (both of those: 108 k-points, spin-polarised, light settings) on 16 vCPUs (Intel Xeon), summing to 56 s.", "r²SCAN relaxation, 5 runs (20 atoms): from 13 s (108 k-points, 2 steps) to 77 s (108 k-points, 7 steps) on 16 vCPUs (Intel Xeon), summing to 4.0 min.", "r²SCAN relaxation (20 atoms, 32 k-points, 4 steps): 36 s on 4 vCPUs (Intel Xeon).", "r²SCAN single point with band energies (20 atoms, 108 k-points, bands at 83 k-points): 27 s on 16 vCPUs (Intel Xeon).", "r²SCAN single point with density of states (20 atoms, 81 k-points, 648-point k-mesh for the density of states): 54 s on 16 vCPUs (Intel Xeon).", "r²SCAN+SOC single point with density of states (20 atoms, 81 k-points, 648-point k-mesh for the density of states): 2.2 min on 16 vCPUs (Intel Xeon).", "Together these used 2.5 vCPU-hours."]}}